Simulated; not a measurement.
{"formula": "C5H10Cl3MoO2", "space_group": "P-1", "property": "relaxed structure and formation energy", "method": {"name": "r²SCAN+rVV10", "program": "dft", "known_error": "On molecular and organic crystals with hydrogen in our tests, none with a Hubbard U, it put 14 formation energies 0.1 eV per atom below their measured enthalpies, and made volumes 5% too small, on average. Its competing phases and elements may have used any of our builds. Put on one zero, their energies agreed within 0.13 meV per atom in nine of ten, but about one magnetic run in fifty ended in another state."}, "notes": ["The hull is built from a list of measured and predicted phases of these elements, in the same method. Most of those were relaxed by a learned potential and then loosely by DFT, which in a few left the potential's cell as it was.", "In our tests the cohesive energies of 22 transition metals missed by 0.4 eV per atom on average, and a compound carries its elements' errors in proportion.", "The formation energy leaves out zero-point energy, which matters with so much hydrogen.", "The cohesive energy is relative to free atoms, and not to free molecules.", "An organic compound can lie far above the hull and still keep, since its bonds change only over high barriers.", "The groups are judged by their atoms' distances, and leave out bonds to metals.", "A label such as H1 counts that element's sites, in the structure's order.", "The formation energy is relative to bcc Mo, H₂ molecules, graphite, O₂ molecules and Cl₂ molecules.", "Our list of phases has no other structure of this formula, so none was compared.", "Without a U, the gap in r²SCAN+rVV10 of a compound with moments on an open d shell can be several times too narrow.", "r²SCAN+rVV10 can choose the wrong magnetic order, or give one to a crystal that really has none."], "caution": "Some of these results are doubtful; see the notes after them.", "structure": {"cell": {"a": 6.89, "b": 8.693, "c": 9.075, "alpha": 90.86, "beta": 106.89, "gamma": 106.81}, "sites": [["Mo", "2i", 0.1277, 0.4405, 0.339], ["H", "2i", 0.0434, 0.0875, 0.9337], ["H", "2i", 0.0789, 0.0551, 0.7562], ["H", "2i", 0.2951, 0.1028, 0.2262], ["H", "2i", 0.3095, 0.9015, 0.4185], ["H", "2i", 0.337, 0.3522, 0.9988], ["H", "2i", 0.3694, 0.3331, 0.8143], ["H", "2i", 0.3505, 0.9783, 0.0973], ["H", "2i", 0.3917, 0.7832, 0.3065], ["H", "2i", 0.4328, 0.1972, 0.9501], ["H", "2i", 0.4556, 0.9314, 0.7254], ["C", "2i", 0.0656, 0.7682, 0.2314], ["C", "2i", 0.0961, 0.1521, 0.8428], ["C", "2i", 0.2946, 0.8641, 0.2981], ["C", "2i", 0.3221, 0.2653, 0.9048], ["C", "2i", 0.3741, 0.0121, 0.2189], ["O", "2i", -0.0015, 0.3797, 0.7591], ["O", "2i", 0.3494, 0.4976, 0.2907], ["Cl", "2i", 0.1146, 0.728, 0.8798], ["Cl", "2i", 0.1624, 0.2161, 0.4716], ["Cl", "2i", 0.2472, 0.6072, 0.5808]], "relaxed_in": "r²SCAN+rVV10", "before_relaxation": {"source": "a measured one from the Crystallography Open Database", "space_group": "P-1", "cell": {"a": 6.95, "b": 8.79, "c": 9.222, "alpha": 91.05, "beta": 107.07, "gamma": 107.31}, "sites": [["Mo", "2i", 0.1198, 0.437, 0.3416], ["H", "2i", 0.055, 0.1057, 0.9306], ["H", "2i", 0.0924, 0.0725, 0.7718], ["H", "2i", 0.2973, 0.0839, 0.228], ["H", "2i", 0.3145, 0.8946, 0.4108], ["H", "2i", 0.3226, 0.353, 0.9802], ["H", "2i", 0.36, 0.3198, 0.821], ["H", "2i", 0.3604, 0.9764, 0.1193], ["H", "2i", 0.3781, 0.7876, 0.3027], ["H", "2i", 0.4121, 0.2102, 0.9543], ["H", "2i", 0.4722, 0.9372, 0.7194], ["C", "2i", 0.067, 0.7645, 0.2336], ["C", "2i", 0.096, 0.1577, 0.8449], ["C", "2i", 0.292, 0.859, 0.303], ["C", "2i", 0.316, 0.27, 0.905], ["C", "2i", 0.377, 0.0095, 0.226], ["O", "2i", 0.0003, 0.3826, 0.7588], ["O", "2i", 0.3433, 0.4932, 0.2984], ["Cl", "2i", 0.1165, 0.7297, 0.8763], ["Cl", "2i", 0.1521, 0.2157, 0.4701], ["Cl", "2i", 0.2451, 0.6043, 0.5815]]}}, "values": {"formation_energy_eV_per_atom": -0.571, "energy_above_hull_meV_per_atom": 73, "cohesive_energy_eV_per_atom": 4.26, "band_gap_eV": 1.61, "gap_is_direct": false, "least_direct_gap_eV": 1.83, "density_g_per_cm3": 2.04, "volume_Å3_per_atom": 11.78, "magnetic_order": "ferromagnetic", "kind_of_order_is_decided_in_this_method": false, "net_moment_μB_per_formula_unit": 1.0, "covalent_groups_of_non_metals_per_formula_unit": {"C5H10O": 1}, "dimensions_of_bonding": 0, "is_polar": false, "nearest_neighbours_Å": {"H–C": 1.09, "C–O": 1.25, "Mo–O": 1.65, "Mo–Cl": 2.33}, "neighbours": {"Mo": "2 O at 1.65 and 2.09 Å (97° apart) and 4 Cl (3 at 2.33 to 2.40 and 1 at 2.80 Å) [MoO₂Cl₄ octahedron, uneven bonds, angles 75 to 103°]", "H1, H2, H3, H4, H5, H6, H7, H8, H9 and H10": "1 C at 1.09 to 1.10 Å", "C1": "1 O at 1.25 Å and 2 C at 1.48 and 1.49 Å", "C2 and C3": "2 H at 1.09 to 1.10 Å (104 to 106° apart) and 2 C at 1.48 to 1.52 Å (C–C–C 115 to 116°)", "C4 and C5": "3 H at 1.09 Å and 1 C at 1.52 Å", "O1": "1 C at 1.25 Å and 1 Mo at 2.09 Å (C–O–Mo 138°)", "O2": "1 Mo at 1.65 Å", "Cl1 and Cl2": "1 Mo at 2.33 to 2.34 Å", "Cl3": "2 Mo at 2.40 and 2.80 Å (103° apart)"}, "shortest_distances_of_other_pairs_Å": {"Mo–C": 3.13}, "lowest_mixture_of_other_formulas": [{"formula": "CH4", "space_group": "I-43m", "share_of_atoms": 0.368, "formation_energy_eV_per_atom": -0.258, "structure_is_from": "the Materials Project"}, {"formula": "(H3O)Cl·2H2O", "space_group": "Cc", "share_of_atoms": 0.286, "formation_energy_eV_per_atom": -1.036, "structure_is_from": "the Materials Project"}, {"formula": "C", "share_of_atoms": 0.165}, {"formula": "MoCl3", "space_group": "C2/m", "share_of_atoms": 0.156, "formation_energy_eV_per_atom": -1.265, "structure_is_from": "the Materials Project"}, {"formula": "MoO2", "space_group": "P2_1/c", "share_of_atoms": 0.026, "formation_energy_eV_per_atom": -2.156, "structure_is_from": "the Materials Project"}], "energy_above_that_mixture_meV_per_atom": 73}, "measured": ["Measured at 100 K: a = 6.950 Å, b = 8.790 Å, c = 9.222 Å, α = 91.05°, β = 107.07° and γ = 107.31° (Marchetti et al., Dalton transactions, 2013; COD 7020909). The relaxed volume is 3.1% smaller. In the measured cell, the relaxed fractional coordinates put every atom but H within 0.10 Å of its measured place, and every H within 0.22 Å. A measured place of H is often rough, above all where it was found with X-rays, which hardly see H and put it too near the atom that it is bonded to.", "Measured: volume 12.16 Å³/atom (100 K, diffraction)."], "notes_on_the_results": {"notes": ["DFT reaches this structure both by itself and after a learned potential has taken the relaxation's first steps. No distortion of lower symmetry was looked for, except any that an order of spins or orbitals brings, so the crystal may be unstable against one.", "Another state ties with parallel spins, which are shown by convention.", "The lowest orders that were compared lie within 1 meV per magnetic atom of each other, so in this method the crystal would order only below about 10 K, if at all, unless other pairs of spins couple more strongly.", "Through its 2 O and 4 Cl, Mo shares an edge with 1 Mo. That count leaves out C.", "The strongest bonds, judged by their lengths, form separate Mo₂H₂₀C₁₀O₄Cl₆ groups, and the shortest contact between those is H–H at 2.02 Å. Between atoms other than H it is O–Cl at 3.09 Å.", "The magnetic order is undecided, since the lowest states are too close to rank with confidence.", "The gap depends on the order: in r²SCAN+rVV10 and on the same k-points, another state, with opposed spins and no net moment, has a gap that is 0.07 eV wider.", "The band gap runs from the top of the valence bands at Γ in the majority spin to the bottom of the conduction bands at the zone-boundary point k = (0.5, −0.5, 0) in the other. The least direct gap within one spin lies at Γ. Here k is in the reciprocal axes of the conventional cell."]}, "run_times": {"relaxation_and_ground_state": ["The learned potential PET-MAD, first guess at the structure, which DFT may not use (42 atoms): 28 s on 4 vCPUs (AMD EPYC).", "r²SCAN+rVV10 single point, 25 runs: from 6 s (42 atoms, 12 k-points, light settings) to 17 s (84 atoms, 12 k-points, spin-polarised, light settings) on 16 vCPUs (AMD EPYC), summing to 4.6 min.", "r²SCAN+rVV10 relaxation, 6 runs (spin-polarised): from 17 s (42 atoms, 18 k-points, 2 steps) to 72 s (84 atoms, 48 k-points, 2 steps) on 16 vCPUs (AMD EPYC), summing to 3.9 min.", "r²SCAN+rVV10 single point with band energies, 3 runs (42 atoms, 96 k-points, spin-polarised): from 33 s (bands at 37 k-points) to 48 s (bands at 93 k-points) on 16 vCPUs (AMD EPYC), summing to 1.9 min.", "Together these used 2.8 vCPU-hours."]}}